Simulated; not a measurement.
{"title": "A matched pair for the selective deposition of HfO₂: Hf(NEtMe)₄, with Hacac as the inhibitor, on W(110) and on SiO₂", "precursor": "Hf(NEtMe)₄ [tetrakis(ethylmethylamido)hafnium]", "inhibitor": "Hacac [acetylacetone (enol)]", "co-reactant": "H₂O [water]", "series": ["Selective deposition: each precursor, after Hacac [acetylacetone (enol)], on two surfaces. The first is bare W(110), and the second is amorphous SiO₂ with 4.1 OH per nm²", "Selective deposition: Hf(NEtMe)₄ [tetrakis(ethylmethylamido)hafnium], after each inhibitor, on two surfaces. The first is bare W(110), and the second is amorphous SiO₂ with 4.1 OH per nm²"], "method": "Plane-wave PAW DFT, on periodic slabs. Learned potentials quenched any glass and proposed the poses and paths, and r²SCAN+rVV10 refined the lowest, so it gives the structures, bond lengths and charges. The other functionals' energies are single points on those structures, with hybrids only where the slab has a gap. A lower pose or path may exist, and only a few sorts of first reaction were searched. On a layer those were up to three sorts at what is left of the surface, and one attack on the inhibitor.", "known_errors": "Such calculations failed our test of whether they predict a measured selectivity. A kinetic rule, which we fixed beforehand, turned their energies into a call of growth on one surface, on the other, or with no selectivity. It was right for 22 of 50 published cases (44%), where always saying “no selectivity” is right for 25. Of the 25 selective cases it got 6 and had 3 backwards, and it called 9 of the other 25 selective. Where all the functionals agreed it was right for 19 of 38. On 24 further cases it got 11, as does that same guess. This tests the slabs, the energies and that rule together, and says nothing of any one energy's accuracy. The simpler comparisons of rates that are given here weren't tested themselves, and neither they nor the methods' agreement should be read as a forecast of whether or where a film grows. Each surface is one small, ideal patch, which is taken to stay as it is. A rate is that of the most reactive site that was found, however scarce, so a face with few such sites can seem as reactive as one with many. Steps, grain boundaries, dirt, later reactions, the precursor's decomposition in the gas and the growth of nuclei are left out, so a ratio of first steps' rates isn't a film's selectivity. This method's transition states missed our check against measurements: r²SCAN+rVV10 put 18 of 19, mostly of small molecules on silicon and metals, lower against the gas than experiments do, and was off by 0.38 eV on average (76% of their mean size, or 3.7 decades in a rate at 250 °C), and rev-vdW-DF2 by 0.30 eV (59%). A second check judged r²SCAN+rVV10's mean errors by pass marks that we fixed beforehand. Its measurements are mostly of small molecules, and its desorptions mostly of weakly bound ones, near 200 K. The 55 free-energy barriers to desorption from metals were 22% off, mostly too high, which passes, but is no better than guessing one value for all (rev-vdW-DF2 was 30% off, mostly too low, and misses). Without Au and Ag r²SCAN+rVV10's error is 32%, which would miss. The 31 on bare oxides and graphite were 18% off, which passes (rev-vdW-DF2 was 29% off, and misses). The 20 prefactors of desorption were 1.5 decades off, mostly too high, which only just passes, but is no better than guessing one value for all. The 16 free-energy barriers to a first reaction on metals were 26% off, mostly too low, which misses (rev-vdW-DF2 was 26% off, mostly too low, and misses). The 14 free-energy barriers to a layer's decomposition on metals were 51% off, mostly too high, which misses, and is no better than guessing one value for all (rev-vdW-DF2 was 50% off, and misses). The worst was four times too high, in a perfect layer that left its fragments no free site, and 3 more layers gave no value. The 10 chances that a precursor reacts at a collision were 4.2 decades off, too high in 8, which misses, and is no better than guessing one value for all (rev-vdW-DF2 was 4.0 decades off, too high in 8, and misses). About half of those references are our estimates from the dose that saturates a face, whereas the calculation is for its best site. The 12 chances that H₂ or CH₄ reacts at a collision with a metal were 1.6 decades off, too high in 12, which passes (rev-vdW-DF2 was 1.0 decades off, too high in 10, and passes). The 43 full layers' densities were 27% off, which misses. On metals the outcome was right for 42 of 43 molecules that react on heating, and 18 of 27 that leave whole, which misses. Another 5 of its slowest cases hadn't ended. No rate was checked for a precursor of Mo, Ru or Hf, on a native oxide, or for any precursor on a layer. The SiO₂ slab isn't in its lowest form. The values here count from the slab as it was prepared, unless they say otherwise.", "definitions": "Energies are electronic ones, in eV, with no zero-point term. A binding energy, a top and a reaction energy count from the surface and the molecule apart, and are negative where they lie lower. A reaction's top is its highest saddle, or what stands in for one, and its products may lie higher still. Its barrier is that top above the whole molecule's bound state, as it's given. No barrier was searched between that state and the gas or a path's start, so the desorption barrier is taken as the binding's size. A reaction's values are those of the site where its path was followed, and its product may lie lower at another. A table of the fastest reaction's rates takes each method's own fastest at each temperature. But on a layer each reaction's way in from the gas was followed too, and gives the top where it's the harder step. A layer's loss counts from the intact layer, with any co-reactant apart. It's that of one of the better-held molecules, so a weaker one may go sooner, and the last ones later. A method that has no value for it is given r²SCAN+rVV10's in the fates. Those and the uptakes are a freshly dosed layer's, before any co-reactant. A star marks what is bound to the surface, and ·H a molecule or ligand that has taken up a hydrogen.", "rates": {"about": "Rates are by transition-state theory, from each named method's energies on r²SCAN+rVV10's structures, with a value for each temperature. The spread is the range of the methods' logarithms. rev-vdW-DF2 and optB88-vdW are close kin, so their agreement shows little. Gases are ideal, with their translation, rigid rotation, symmetry number and spin. Calculated vibrations are r²SCAN+rVV10's harmonic ones, of the whole molecule and of the surface's light atoms that it engages. A small imaginary one counts as real, and any under 50 cm⁻¹ is raised to that. Estimated vibrations come from a rule of ours, which turns a gas's rigid motions into soft vibrations and is fitted to calculated ones, so their prefactors are only typical ones. On 919 calculated states, most of them outside that fit, it misses the free energy's thermal part by 12% on average (about 13-fold in a rate at 280 °C), and by far more with bulky ligands, so it's shifted to match a like calculated state where there is one. For a bulky precursor that is bonded or reacting on an insulator's layer, that shift instead comes from fits of ours to how tightly its structure is held, made on about 4,000 calculated states. With each face left out in turn, they miss those states' thermal part by 5% on average (about threefold in a rate at 250 °C). They're less sure in the most crowded states, and at a top that is no saddle. On a conductor's layer the same fits are used, and are less sure, since they were made on insulators. They're corrected there by half of their mean miss on the clean face, for that precursor or else for others. Every site is taken to cover 0.2 nm², to match the calculated one, to ignore its neighbours and to trap each molecule that strikes it while it's empty. Desorption follows from that by detailed balance. “At once” marks a constant over kT/h, about 10¹³ s⁻¹, where this theory fails and no spread is given. A reaction's rate is how fast an unreacted site is converted for good, if that were its only reaction. A product can fall back until its by-product leaves, or until a further step uses it up, which is assumed to take a second. Only the time that a site spends unreacted is counted, so a rate can exceed that step's. A reaction with no barrier, whose product lies below the bound molecule, is taken straight from the gas, with no wait as that molecule, so its rate is an upper limit. A layer's group that leaves as a molecule counts as lost only once it's in the gas. An H atom that splits off an arriving molecule on a metal is assumed not to return. The rate includes the wait for a molecule, so it can't exceed the collisions, and methods that all reach that limit may still differ on the barrier. Tunnelling, other conformers and a weakly bound molecule's free gliding are left out, so the spread isn't the whole error. These are single steps on an ideal face, and not rates of growth.", "celsius": [150, 250, 350], "pressures_Pa": {"precursor": 10, "inhibitor": 100, "co-reactant": 100}}, "surfaces": {"W(110)": {"is": "bare W(110)", "work_function_eV": {"r²SCAN+rVV10": 4.99}}, "SiO₂": {"is": "amorphous SiO₂ with 4.1 OH per nm²", "note": "This is one patch of 1.5 nm² of one glass, whose sites differ from each other and from other patches'. It has strained small rings, and hollows about 5 Å deep.", "slab's_band_edges_from_the_vacuum_eV": {"r²SCAN+rVV10": {"highest_filled": -8.15, "lowest_empty": -1.93}, "HSE06-D3(BJ)": {"highest_filled": -9.09, "lowest_empty": -1.75}}}}, "precursor_on_the_clean_surfaces": {"W(110)": {"cell": "1.13 nm², 64 atoms before the gas, 3×3 k-points and 510 eV", "doubts": ["Some of these results are doubtful; see the notes after them."], "whole_molecule": {"held_by": "3 bonds between its Hf and the face's W and 3 bonds between its N and the face's W", "shortest_distances_Å": {"its Hf to the face's W": 3.0, "its N to the face's W": 2.31}, "its_most_stretched_bond": "Hf–N, by 7%", "bader_charge_of_the_bound_molecule_e": -0.41, "binding_energy_eV": {"r²SCAN+rVV10": -3.84, "rev-vdW-DF2": -3.23, "optB88-vdW": -3.2, "spread": "0.64 eV (17%)"}, "vibrations": "calculated", "desorption": {"log10_prefactor_per_second_at_250_C": 23.9, "log10_rate_constant_per_second": {"r²SCAN+rVV10": [-21.7, -12.9, -7.0], "rev-vdW-DF2": [-14.5, -7.1, -2.2], "optB88-vdW": [-14.1, -6.8, -1.9], "spread": [7.6, 6.1, 5.1]}}}, "fastest_reaction_by_r²SCAN+rVV10_at_250_C": {"equation": "Hf(NEtMe)₄ → C₁₂H₃₁HfN₄* + H*, by C–H scission", "doubts": ["Some of these results are doubtful; see the notes after them."], "sort": "scission of one of its C–H bonds", "lengths_at_its_top_Å": {"C–H, parting": 1.49}, "bader_charge_of_the_gas's_atoms_at_its_end_e": -1.27, "barrier_eV": {"r²SCAN+rVV10": 0.43, "rev-vdW-DF2": 0.41, "optB88-vdW": 0.48, "spread": "0.07 eV (16%)"}, "top_eV": {"r²SCAN+rVV10": -3.41, "rev-vdW-DF2": -2.83, "optB88-vdW": -2.72, "spread": "0.69 eV (20%)"}, "reaction_energy_eV": {"r²SCAN+rVV10": -4.76, "rev-vdW-DF2": -4.0, "optB88-vdW": -3.85, "spread": "0.91 eV (19%)"}, "vibrations": "calculated", "log10_prefactor_per_second_at_250_C": 12.9, "notes_on_the_results": {"doubts": ["On its path the molecule comes near its periodic image, so the values include that contact."]}}, "log10_rate_of_the_fastest_reaction_per_site_per_second": {"r²SCAN+rVV10": [4.1, 4.1, 4.0], "rev-vdW-DF2": [4.1, 4.1, 4.0], "optB88-vdW": [4.1, 4.1, 4.0], "spread": [0.0, 0.0, 0.0]}, "other_reactions": [{"equation": "Hf(NEtMe)₄ → Hf(NEtMe)₃* + NEtMe*", "doubts": ["Some of these results are doubtful; see the notes after them."], "r²SCAN+rVV10": {"reaction_energy_eV": -3.97}, "notes_on_the_results": {"doubts": ["At 250 °C its product mostly falls back.", "On its path the molecule comes near its periodic image, so the values include that contact.", "Its reaction energy is that of a lower form of the product, to which no way was calculated."]}}], "notes_on_the_results": {"doubts": ["The bound molecule comes within 2.4 Å of its periodic image, so its energy includes that contact."]}}, "SiO₂": {"cell": "1.45 nm², 101 atoms before the gas, 1×1 k-points and 540 eV", "whole_molecule": {"held_by": "1 bond between its N and the face's Si, 1 bond between its Hf and the face's O and 1 hydrogen bond between its N and the face's H", "shortest_distances_Å": {"its N to the face's Si": 1.88, "its Hf to the face's O": 2.26, "its N to the face's H": 1.71}, "its_most_stretched_bond": "Hf–N, by 10%", "bader_charge_of_the_bound_molecule_e": 0.15, "binding_energy_eV": {"r²SCAN+rVV10": -1.71, "rev-vdW-DF2": -1.52, "optB88-vdW": -1.96, "HSE06-D3(BJ)": -1.72, "ωB97M-V": -1.78, "spread": "0.44 eV (26%)"}, "vibrations": "calculated", "desorption": {"log10_prefactor_per_second_at_250_C": 22.7, "log10_rate_constant_per_second": {"r²SCAN+rVV10": [4.2, 7.7, 10.1], "rev-vdW-DF2": [6.4, 9.5, 11.6], "optB88-vdW": [1.2, 5.3, 8.1], "HSE06-D3(BJ)": [4.0, 7.6, 10.0], "ωB97M-V": [3.2, 7.0, 9.5], "spread": [5.2, 4.2, 3.5]}}}, "fastest_reaction_by_r²SCAN+rVV10_at_250_C": {"equation": "O–H* + Hf(NEtMe)₄ → O–Hf(NEtMe)₃* + HNEtMe, with further changes of bonds", "doubts": ["Some of these results are doubtful; see the notes after them."], "sort": "exchange of its NEtMe with the face's O–H", "reaction_energy_with_the_by_product_in_the_gas_eV": {"r²SCAN+rVV10": -2.05, "rev-vdW-DF2": -2.0, "optB88-vdW": -2.23, "HSE06-D3(BJ)": -2.17, "ωB97M-V": -2.01, "spread": "0.23 eV (11%)"}, "desorption_barrier_of_the_by_product_eV": {"r²SCAN+rVV10": 1.4, "rev-vdW-DF2": 1.27, "optB88-vdW": 1.49, "HSE06-D3(BJ)": 1.35, "ωB97M-V": 1.51, "spread": "0.24 eV (17%)"}, "vibrations": "calculated", "notes_on_the_results": {"doubts": ["No barrier was found on the path to its product, so its rate is an upper limit.", "Bonds other than its own changed too, and the energies include that."]}}, "log10_rate_of_the_fastest_reaction_per_site_per_second": {"r²SCAN+rVV10": [4.1, 4.1, 4.0], "rev-vdW-DF2": [4.1, 4.1, 4.0], "optB88-vdW": [4.1, 4.1, 4.0], "HSE06-D3(BJ)": [4.1, 4.1, 4.0], "ωB97M-V": [4.1, 4.1, 4.0], "spread": [0.0, 0.0, 0.0]}}}, "inhibitor_on_the_clean_surfaces": {"W(110)": {"cell": "1.13 nm², 64 atoms before the gas, 3×3 k-points and 540 eV", "whole_molecule": {"held_by": "2 bonds between its O and the face's W and 6 bonds between its C and the face's W", "shortest_distances_Å": {"its O to the face's W": 2.01, "its C to the face's W": 2.2}, "its_most_stretched_bond": "C–O, by 11%", "bader_charge_of_the_bound_molecule_e": -1.36, "binding_energy_eV": {"r²SCAN+rVV10": -3.12, "rev-vdW-DF2": -2.61, "optB88-vdW": -2.42, "spread": "0.70 eV (22%)"}, "vibrations": "calculated", "desorption": {"log10_prefactor_per_second_at_250_C": 20.7, "log10_rate_constant_per_second": {"r²SCAN+rVV10": [-16.9, -9.7, -4.8], "rev-vdW-DF2": [-10.7, -4.7, -0.6], "optB88-vdW": [-8.5, -2.9, 0.9], "spread": [8.4, 6.8, 5.7]}}}, "fastest_reaction_by_r²SCAN+rVV10_at_250_C": {"equation": "Hacac → C₅H₇O₂* + H*, by C–H scission", "doubts": ["Some of these results are doubtful; see the notes after them."], "sort": "scission of one of its C–H bonds", "lengths_at_its_top_Å": {"C–H, parting": 1.46}, "bader_charge_of_the_gas's_atoms_at_its_end_e": -1.91, "barrier_eV": {"r²SCAN+rVV10": 0.19, "rev-vdW-DF2": 0.18, "optB88-vdW": 0.21, "spread": "0.03 eV (16%)"}, "vibrations": "calculated", "log10_prefactor_per_second_at_250_C": 13.2, "notes_on_the_results": {"doubts": ["Its reaction energy is that of a lower form of the product, to which no way was calculated."]}}, "log10_rate_of_the_fastest_reaction_per_site_per_second": {"r²SCAN+rVV10": [5.4, 5.4, 5.3], "rev-vdW-DF2": [5.4, 5.4, 5.3], "optB88-vdW": [5.4, 5.4, 5.3], "spread": [0.0, 0.0, 0.0]}, "other_reactions": [{"equation": "Hacac → acac* + H*, by O–H scission"}]}, "SiO₂": {"cell": "1.45 nm², 101 atoms before the gas, 1×1 k-points and 540 eV", "whole_molecule": {"held_by": "1 hydrogen bond between its O and the face's H", "shortest_distances_Å": {"its O to the face's H": 1.67}, "bader_charge_of_the_bound_molecule_e": 0.05, "binding_energy_eV": {"r²SCAN+rVV10": -1.15, "rev-vdW-DF2": -1.07, "optB88-vdW": -1.32, "HSE06-D3(BJ)": -1.18, "ωB97M-V": -1.15, "spread": "0.25 eV (22%)"}, "vibrations": "calculated", "desorption": {"log10_prefactor_per_second_at_250_C": 18.1, "log10_rate_constant_per_second": {"r²SCAN+rVV10": [5.5, 7.9, 9.5], "rev-vdW-DF2": [6.5, 8.7, 10.2], "optB88-vdW": [3.5, 6.3, 8.2], "HSE06-D3(BJ)": [5.1, 7.6, 9.3], "ωB97M-V": [5.5, 7.9, 9.6], "spread": [3.0, 2.4, 2.0]}}}, "fastest_reaction_by_r²SCAN+rVV10_at_250_C": {"equation": "OH* + Hacac → acac* + H₂O", "doubts": ["Some of these results are doubtful; see the notes after them."], "sort": "condensation of its O–H with the face's O–H group", "lengths_at_its_top_Å": {"O–H, parting": 1.37, "Si–O, parting": 1.82, "H–O, forming": 1.07, "Si–O, forming": 1.77}, "barrier_eV": {"r²SCAN+rVV10": 1.35, "rev-vdW-DF2": 1.36, "optB88-vdW": 1.5, "HSE06-D3(BJ)": 1.45, "ωB97M-V": 1.43, "spread": "0.15 eV (11%)"}, "desorption_barrier_of_the_by_product_eV": {"r²SCAN+rVV10": 0.53, "rev-vdW-DF2": 0.36, "optB88-vdW": 0.45, "HSE06-D3(BJ)": 0.33, "ωB97M-V": 0.49, "spread": "0.20 eV (38%)"}, "vibrations": "calculated", "log10_prefactor_per_second_at_250_C": 11.8, "notes_on_the_results": {"doubts": ["A stretch of its way has no located saddle, and a higher one may lie there."]}}, "log10_rate_of_the_fastest_reaction_per_site_per_second": {"r²SCAN+rVV10": [-4.3, -3.6, -3.2], "rev-vdW-DF2": [-5.4, -4.6, -4.0], "optB88-vdW": [-4.3, -3.5, -3.0], "HSE06-D3(BJ)": [-4.3, -4.2, -3.7], "ωB97M-V": [-4.2, -4.0, -3.8], "spread": [1.2, 1.1, 1.0]}, "other_reactions": [{"equation": "Hacac → acac* + H*, by O–H scission, opening one of the face's Si–O bonds", "notes_on_the_results": {"doubts": ["At 250 °C its product mostly falls back."]}}]}}, "inhibitor_layers": {"W(110)": {"form": "a layer of C₅H₇O₂ from Hacac, held by C–W and O–W bonds (Hacac → C₅H₇O₂* + ½ H₂)", "molecules_in_the_cell": 4, "molecules_per_nm2": 2.7, "height_Å": 4.1, "bonds_to_the_face": {"C–W": {"for_each_molecule": 4.0, "mean_Å": 2.34}, "O–W": {"for_each_molecule": 4.5, "mean_Å": 2.16}}, "share_of_the_face_hidden_from_above": 0.91, "widest_opening_from_above_Å": 1.3, "widest_opening_with_one_missing_Å": 5.1, "energy_of_adding_the_first_eV": {"r²SCAN+rVV10": -3.42, "rev-vdW-DF2": -3.03, "optB88-vdW": -3.04, "spread": "0.39 eV (11%)"}, "loss_by_H₂O": {"equation": "C₅H₇O₂* + H₂O → Hacac + OH*", "doubts": ["Some of these results are doubtful; see the notes after them."], "top_eV": {"r²SCAN+rVV10": 0.13, "rev-vdW-DF2": 0.26, "optB88-vdW": 0.24, "spread": "0.13 eV (100%)"}, "note": "In r²SCAN+rVV10 its top is crossed far faster than this, and the rate is set by the escape of what leaves.", "reaction_energy_with_the_by_product_adsorbed_eV": {"r²SCAN+rVV10": 0.06, "rev-vdW-DF2": 0.15, "optB88-vdW": 0.13, "spread": "0.09 eV"}, "reaction_energy_with_the_by_product_in_the_gas_eV": {"r²SCAN+rVV10": 2.45, "rev-vdW-DF2": 2.14, "optB88-vdW": 2.11, "spread": "0.34 eV (14%)"}, "the_same_with_the_product_settled_to_a_lower_form_which_the_rates_do_not_use_eV": {"r²SCAN+rVV10": 1.88, "rev-vdW-DF2": 1.63, "optB88-vdW": 1.62, "spread": "0.26 eV (14%)"}, "vibrations": "calculated", "notes_on_the_results": {"doubts": ["The layer is crowded, in that its weakest molecule gains 0.5 eV less than a lone one in r²SCAN+rVV10. Any one molecule's loss can relieve that, so a fast loss may only thin the layer."]}}}, "SiO₂": {"doubts": ["Some of these results are doubtful; see the notes after them."], "molecules_in_the_cell": 1, "molecules_per_nm2": 0.7, "height_Å": 4.3, "bonds_to_the_face": {"O–Si": {"for_each_molecule": 2.0, "mean_Å": 1.82}}, "hydrogen_bonds": {"the face's O–H to its O": {"for_each_molecule": 1.0, "mean_Å": 1.97}}, "share_of_the_face_hidden_from_above": 0.24, "widest_opening_from_above_Å": 8.0, "face's_protons_left_in_the_cell": {"O–H": 7}, "energy_of_adding_the_first_eV": {"r²SCAN+rVV10": -1.19, "rev-vdW-DF2": -1.0, "optB88-vdW": -1.19, "HSE06-D3(BJ)": -1.16, "ωB97M-V": -1.25, "spread": "0.25 eV (21%)"}, "notes_on_the_results": {"doubts": ["By r²SCAN+rVV10 this form wouldn't be taken up in 100 s at 100 Pa and then stay for a second, between 100 and 300 °C, so the layer may not form.", "The layer that we call full hides 24% of the face, not counting the face's own groups, and has an opening 8.0 Å wide. One more molecule can be added, and only our criterion on its energy stops the layer there."]}}}, "precursor_on_a_full_layer": {"W(110)": {"cell": "1.48 nm², with 140 atoms in the slab and its layer, 2×2 k-points and a cutoff of 540 eV", "whole_molecule": {"held_by": "no bond or hydrogen bond, going by distances", "shortest_distances_Å": {"its Hf to an inhibitor's H": 3.21}, "height_of_its_Hf_above_the_undisturbed_layer's_highest_heavy_atom_Å": 3.7, "bader_charge_of_the_bound_molecule_e": 0.01, "binding_energy_eV": {"r²SCAN+rVV10": -0.9, "rev-vdW-DF2": -0.75, "optB88-vdW": -1.09, "spread": "0.34 eV (38%)"}, "vibrations": "estimated", "desorption": {"log10_prefactor_per_second_at_250_C": 20.4, "log10_rate_constant_per_second": {"r²SCAN+rVV10": [11.1, 12.9, "at once"], "rev-vdW-DF2": [12.9, "at once", "at once"], "optB88-vdW": [8.8, 11.0, 12.5], "spread": [4.1, null, null]}}}, "fastest_reaction_by_r²SCAN+rVV10_at_250_C": {"equation": "Hf(NEtMe)₄ → C₁₂H₃₁HfN₄* + H*, by C–H scission", "doubts": ["Some of these results are doubtful; see the notes after them."], "sort": "scission of one of its C–H bonds", "lengths_at_its_top_Å": {"C–H, parting": 1.69}, "barrier_eV": {"r²SCAN+rVV10": 2.08, "rev-vdW-DF2": 2.15, "optB88-vdW": 2.23, "spread": "0.15 eV (7%)"}, "reaction_energy_eV": {"r²SCAN+rVV10": -0.13, "rev-vdW-DF2": 0.06, "optB88-vdW": -0.24, "spread": "0.30 eV (231%)"}, "vibrations": "estimated", "log10_prefactor_per_second_at_250_C": 12.2, "notes_on_the_results": {"doubts": ["Its product has a HfC₁₂H₃₁N₄ with no bond to the face or the layer. Whether that would stay wasn't calculated."]}}, "log10_rate_of_the_fastest_reaction_per_site_per_second": {"r²SCAN+rVV10": [-17.1, -14.7, -13.0], "rev-vdW-DF2": [-19.8, -16.9, -14.9], "optB88-vdW": [-16.6, -14.3, -12.7], "spread": [3.2, 2.6, 2.2]}}, "SiO₂": "It wasn't calculated, since this layer isn't shown to stay at any of these temperatures, by any of the methods."}, "precursor_on_a_layer_with_one_molecule_missing": {"W(110)": {"cell": "1.48 nm², with 126 atoms in the slab and its layer, 2×2 k-points and a cutoff of 540 eV", "not_searched": ["No further reaction was searched, since in the learned potential the precursor reacts freely with the face itself."], "whole_molecule": {"held_by": "no bond or hydrogen bond, going by distances", "shortest_distances_Å": {"its H to the face's W": 2.36}, "height_of_its_Hf_above_the_undisturbed_layer's_highest_heavy_atom_Å": 2.9, "bader_charge_of_the_bound_molecule_e": -0.01, "binding_energy_eV": {"r²SCAN+rVV10": -1.07, "rev-vdW-DF2": -0.91, "optB88-vdW": -1.23, "spread": "0.32 eV (30%)"}, "vibrations": "estimated", "desorption": {"log10_prefactor_per_second_at_250_C": 20.4, "log10_rate_constant_per_second": {"r²SCAN+rVV10": [9.0, 11.2, 12.7], "rev-vdW-DF2": [10.9, 12.7, "at once"], "optB88-vdW": [7.1, 9.7, 11.4], "spread": [3.8, 3.0, null]}}}, "fastest_reaction_by_r²SCAN+rVV10_at_250_C": {"equation": "Hf(NEtMe)₄ → C₁₂H₃₁HfN₄* + H*, by C–H scission, where the product has changes beyond this equation (1 more C–H bond parted)", "doubts": ["Some of these results are doubtful; see the notes after them."], "sort": "scission of one of its C–H bonds", "lengths_at_its_top_Å": {"C–H, parting": 1.54}, "barrier_eV": {"r²SCAN+rVV10": 0.61, "rev-vdW-DF2": 0.68, "optB88-vdW": 0.78, "spread": "0.17 eV (28%)"}, "top_eV": {"r²SCAN+rVV10": -0.46, "rev-vdW-DF2": -0.23, "optB88-vdW": -0.45, "spread": "0.23 eV (50%)"}, "reaction_energy_eV": {"r²SCAN+rVV10": -1.55, "rev-vdW-DF2": -1.15, "optB88-vdW": -1.4, "spread": "0.40 eV (26%)"}, "vibrations": "estimated", "log10_prefactor_per_second_at_250_C": 13.0, "notes_on_the_results": {"doubts": ["By r²SCAN+rVV10 at 250 °C its H could return within a second, so its rate holds only if that H is carried off.", "Its saddle wasn't followed down to the reactants and the products.", "Other bonds changed too, or an inhibitor was pushed up, and the energies include that."]}}, "log10_rate_of_the_fastest_reaction_per_site_per_second": {"r²SCAN+rVV10": [3.0, 1.8, 0.9], "rev-vdW-DF2": [0.3, -0.5, -1.0], "optB88-vdW": [3.0, 1.7, 0.9], "spread": [2.7, 2.3, 1.9]}}, "SiO₂": "It wasn't calculated, since this layer isn't shown to stay at any of these temperatures, by any of the methods."}, "comparison": {"about": "These are calculated steps on ideal slabs, and no forecast of whether or where a film grows, even where the methods agree. A rule that we built on such steps called 22 of 50 published cases of selective deposition rightly (44%), where always saying “no selectivity” gets 25. What follows comes from the same states as the rates above. The precursor's uptake is how often an empty site gains it for at least a second. Where the bound molecule stays that long, every collision is assumed to count, less any that a calculated saddle before that state turns back. Otherwise it's the collisions times the chance of its likeliest reaction that leaves its central atom there. It has a range where a product can fall back or carry that atom off, or where the whole molecule, if it ignored its neighbours, would fill most sites but leaves within a second, as the further step that uses that state up takes a second or no time. Where r²SCAN+rVV10 has a by-product leave within that second, its calculated exit is the further step, and gives no range. By our own criterion the inhibitor stays where a lone molecule takes the layer's form within 100 s at 100 Pa, and then can't return to the gas within a second. A form that loses an H to a metal, or an acidic one to a bare metallic nitride's N or a metal's adsorbed O (whose hop to the metal is assumed), stays instead unless it's over 0.2 eV uphill in free energy, with that H adsorbed or gone as H₂ at 0.1 Pa, and always where we lack the H's energy. The layer is then taken to be complete, unless heat removes one of its molecules, or takes one over the top of a scission on a metal (other than a β hydrogen's), within a second, which may only thin it, and the precursor then has no rate. Nor has it where a form that wouldn't last crosses such a top, or loses one of two fragments other than H, sooner than it returns to the gas. Otherwise, where no form stays the surface is taken to be clean, though a few molecules may still break there, and where only another form does, whose layer wasn't calculated, the precursor has no rate. A layer is full by our own cut-off on what a further molecule gains, and a missing molecule's site is as it was before the inhibitor came. Further bonds, cross-links and reactions of a molecule's leftover ligands are left out, and only a few sorts of loss were searched. A form that has given off a by-product is assumed not to return, though on a hydroxylated oxide it might, by taking a neighbouring OH's proton.", "the_inhibitor's_fate": {"W(110)": {"note": "These leave out its decomposition, which has no calculated rate.", "r²SCAN+rVV10": ["stays unless it decomposes", "stays unless it decomposes", "stays unless it decomposes"], "rev-vdW-DF2": ["stays unless it decomposes", "stays unless it decomposes", "stays unless it decomposes"], "optB88-vdW": ["stays unless it decomposes", "stays unless it decomposes", "stays unless it decomposes"]}, "SiO₂": {"r²SCAN+rVV10": ["reacts too slowly to stay", "doesn't stay", "doesn't stay"], "rev-vdW-DF2": ["reacts too slowly to stay", "doesn't stay", "doesn't stay"], "optB88-vdW": ["reacts too slowly to stay", "doesn't stay", "doesn't stay"], "HSE06-D3(BJ)": ["reacts too slowly to stay", "doesn't stay", "doesn't stay"], "ωB97M-V": ["reacts too slowly to stay", "reacts too slowly to stay", "doesn't stay"]}}, "log10_of_the_precursor's_uptake_on_W(110)_over_that_on_SiO₂": {"without the inhibitor": {"r²SCAN+rVV10": [0.0, 0.0, 0.0], "rev-vdW-DF2": [0.0, 0.0, 0.0], "optB88-vdW": [0.0, 0.0, 0.0], "spread": [0.0, 0.0, 0.0]}}, "at_250_C": {"the inhibitor": "By r²SCAN+rVV10, on W(110) the inhibitor stays unless it decomposes, and on SiO₂ it doesn't stay. On W(110) the layer's form comes from scission of its O–H bond, but a lone molecule mostly reacts by scission of one of its C–H bonds, from which no way to that form was calculated. On W(110) no rate is given for the layer's loss by heat. On SiO₂ the inhibitor would react in about 10^3.6 s, so a longer dose or a slightly lower barrier would leave some of it.", "without the inhibitor": "By r²SCAN+rVV10, on W(110) the precursor binds by 3.8 eV and stays, and is assumed to be taken up at every collision, which is an upper limit, as any barrier on its way in is left out. On SiO₂ the precursor is taken up by reacting (O–H* + Hf(NEtMe)₄ → O–Hf(NEtMe)₃* + HNEtMe, with further changes of bonds), at about 10^4 s⁻¹. On SiO₂ DFT didn't search for a barrier on the way to that path's start, so the rate may be too high. Its calculated uptake is within tenfold on the two by all 3 methods. It's over 1 s⁻¹ on both by all 3 methods."}}, "run_times": {"about": "Measured hours of all the calculations that this pair draws on, most of which other records share. A card is a GPU.", "programs": ["dft", "dft", "PET-MAD-S 1.6.0", "dft-python", "simple-dftd3 1.7"], "r²SCAN+rVV10": {"core_hours": 1370.18}, "rev-vdW-DF2": {"core_hours": 157.57}, "optB88-vdW": {"core_hours": 155.29}, "HSE06-D3(BJ)": {"core_hours": 1.16, "card_hours": 0.07}, "ωB97M-V": {"core_hours": 5.47, "card_hours": 0.15}, "searches, and other runs": {"core_hours": 518.72, "card_hours": 0.25}}}